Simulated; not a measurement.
{"formula": "CdCr2Se4", "space_group": "Fd-3m", "property": "the band gap in LAK, TASK, mTASK or HLE17, semilocal stand-ins for a hybrid", "method": {"name": "a meta-GGA made for gaps, starting from the crystal as relaxed in r²SCAN", "program": "VASP 6.6.1", "settings": {"functional": "TASK"}, "run_in": "TASK", "in_general": "Each meta-GGA is self-consistent on the ground state's structure and magnetic order, without spin–orbit coupling. In our tests against measured gaps, mean errors for s–p semiconductors and wide-gap insulators were: TASK +0.1 and −0.5 eV, mTASK +0.4 and +0.5, LAK −0.2 and −2.4, HLE17 −0.3 and −1.7, and r²SCAN −0.6 and −2.5. All were low for oxides with empty d shells, and TASK averaged −0.7 in oxides and fluorides. VASP gives the levels, and our own scripts find the band edges. Any check in GPAW calls Libxc through a wrapper of our own for LAK and HLE17, and makes some of its PAW files afresh."}, "values": {"band_gap_in_TASK_in_eV": 0.61, "excess_of_the_least_direct_gap_over_the_band_gap_in_TASK_in_eV": 0.31}, "structure": {"origin_choice": 2, "cell": {"a": 10.81}, "sites": [["Cd", "8a", 0.125, 0.125, 0.125], ["Cr", "16d", 0.5, 0.5, 0.5], ["Se", "32e", 0.2646, 0.2646, 0.2646]], "relaxed_in": "r²SCAN", "starting_structure": "a measured one from the Crystallography Open Database"}, "notes_on_the_results": {"notes": ["Band gap in TASK, by VASP, on the structure and in the magnetic order that r²SCAN gave: 0.61 eV, indirect, from Γ to a point near k = (0.86, 0, 0). Both edges belong to the majority spin. The least direct gap within one spin is 0.92 eV, at a point near k = (0.71, 0, 0). Here k is in the reciprocal axes of the conventional cell.", "Band gap in r²SCAN itself, by our DFT code in the ground state: 0.88 eV, indirect, from Γ to a point near k = (0.86, 0, 0).", "Moments within atomic spheres in TASK: Cr 3.22 μB (r²SCAN has 2.96), Se 0.21 μB (r²SCAN has 0.10)."]}, "run_times": {"this_calculation": ["VASP, TASK ground state and band-edge search, including its r²SCAN start (14 atoms, 4×4×4 k-mesh, spin-polarised): 12 min on 16 vCPUs (AMD EPYC)."]}}